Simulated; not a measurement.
{"material": "Ga(010) on C-ended WC(0001) (tungsten carbide structure)", "family": "metal films on conducting carbides and nitrides", "design": {"metal": "Ga(010)", "substrate": "WC(0001):C"}, "interface": "Ga(010) on C-ended WC(0001) (tungsten carbide structure)", "metal_structure": "α-gallium", "model": "A clean film on a clean face, at 0 K. It is strained to a common cell with at least six of its atoms to a layer, and never to a smaller one or a multiple of that, even where the two lattices match, so it usually meets the face at many different sites. The work of adhesion is the work to part them, or twice the metal's surface energy if that is less. The contact angle follows from it by the Young–Dupré equation.", "method": "r²SCAN+rVV10 with PAW at 450 eV, in the DFT code. The learned potential PET-MAD searched for the face's reconstruction and the film's placing, and DFT relaxed the lowest that it found, with the ceramic's lower half held and the film's outer layers rigid. There is no dipole correction. Each material's crystal and surface energy, and an insulator's band edges, were calculated once beforehand, and aren't among this design's timed runs.", "check_against_measurements": {"summary": "The work of adhesion was compared with published wetting, mostly read at second hand (Samsonov 1980, Xiao 1996, Nicholas 1998, Frage 2002, and others). Nearly all is of liquid drops, whose works were divided by 0.78, the median ratio of the liquids' measured tensions to the calculated surface energies. Only six pairs on these crystals were scored, too few for a verdict. Changes between Ag, Cu, Co and Ni on TiN were 0.89 J/m² off, against 1.68 for predicting none. The one change of substrate was 2.7 J/m² off, against a single doubtful angle for Co on ZrN, so the least change is supported only for a change of metal. On TiN and TiC, Ag, Cu, Co and Sn came out 0.5 to 1.2 J/m² too high. Pairs that reacted in the laboratory or were disputed were left out, though some are allowed here, such as Co on TiC. The angle was not scored, and the height is unchecked. Those six are all on the rock salt structure. Two that were found later, Cu on Mo₂C and Ag on Ti₂SnC, were missed by 0.1 and 0.2 J/m². The second was calculated to wet fully, so its value is just twice silver's surface energy. The other structures are unchecked, as are films of Sb, Bi and compounds.", "properties": {"work of adhesion": {"bar": "missed, with an error in a change of 1.30 J/m² where at most 0.45 was allowed, on 4 independent changes where 8 were needed", "least_change_taken_as_resolved": "1.5 J/m²"}}}, "known_limit": "The work to part is the strained film's, while the metal's surface energy is the unstrained one. The contact angle, the cap on the work of adhesion and any interface energy therefore mix the two, and may be biased where the strain changes the film's area by over 5%, as it does in this cell. The size of that bias wasn't calculated.", "caution": "Some of these results are doubtful; see the notes after them.", "work_of_adhesion_J_per_m2": 2.64, "work_to_part_J_per_m2": 3.6, "work_to_part_before_sides_relax_J_per_m2": 5.26, "work_to_part_by_PET_MAD_J_per_m2": 4.01, "given_back_as_sides_relax_J_per_m2": {"film": 0.74, "ceramic": 0.92}, "contact_angle_degrees": 0, "metal_surface_energy_J_per_m2": 1.32, "ceramic_surface_energy_mean_of_both_faces_J_per_m2": 5.39, "first_layer_above_highest_ceramic_atom_angstrom": 1.2, "first_layer_to_nearest_ceramic_atom": {"Ga–W": {"least_angstrom": 2.56, "mean_angstrom": 2.63, "film_atoms": 10, "film_atoms_near_the_least": 10, "near_means_within_angstrom": 0.35}, "Ga–C": {"least_angstrom": 1.96, "mean_angstrom": 2.03, "film_atoms": 10, "film_atoms_near_the_least": 10, "near_means_within_angstrom": 0.35}}, "in_the_top_angstrom_of_a_cell_of_the_bare_face": "1 C", "area_angstrom2": 109.8, "film_principal_strains": [0.0644, 0.0295], "angle_as_laid_between_film_shortest_in_plane_bond_and_face_shortest_repeat_degrees": 7.1, "k_mesh": [3, 3, 1], "crystals": ["Ga is indexed in Cmce, with a = 4.461 Å, b = 7.564 Å, c = 4.491 Å, as DFT relaxed it."], "structure_relaxed_by_PET_MAD": {"cell_angstrom": [[-10.173, -2.517, 0.0], [2.907, -10.069, 0.0], [0.0, 0.0, 28.902]], "elements": ["W", "W", "W", "W", "W", "W", "W", "W", "W", "W", "W", "W", "W", "W", "W", "C", "C", "C", "C", "C", "C", "C", "C", "C", "C", "C", "C", "C", "C", "C", "W", "W", "W", "W", "W", "W", "W", "W", "W", "W", "W", "W", "W", "W", "W", "C", "C", "C", "C", "C", "C", "C", "C", "C", "C", "C", "C", "C", "C", "C", "W", "W", "W", "W", "W", "W", "W", "W", "W", "W", "W", "W", "W", "W", "W", "C", "C", "C", "C", "C", "C", "C", "C", "C", "C", "C", "C", "C", "C", "C", "Ga", "Ga", "Ga", "Ga", "Ga", "Ga", "Ga", "Ga", "Ga", "Ga", "Ga", "Ga", "Ga", "Ga", "Ga", "Ga", "Ga", "Ga", "Ga", "Ga", "Ga", "Ga", "Ga", "Ga", "Ga", "Ga", "Ga", "Ga", "Ga", "Ga", "Ga", "Ga", "Ga", "Ga", "Ga", "Ga", "Ga", "Ga", "Ga", "Ga", "Ga", "Ga", "Ga", "Ga", "Ga", "Ga", "Ga", "Ga", "Ga", "Ga", "Ga", "Ga", "Ga", "Ga", "Ga", "Ga", "Ga", "Ga", "Ga", "Ga"], "positions_angstrom": [[-5.814, -10.07, 5.5], [-7.267, -7.552, 5.5], [-8.72, -5.035, 5.5], [-2.907, -10.07, 5.5], [-4.36, -7.552, 5.5], [-5.814, -5.035, 5.5], [-7.267, -2.518, 5.5], [-0.0, -10.07, 5.5], [-1.454, -7.552, 5.5], [-2.907, -5.035, 5.5], [-4.36, -2.518, 5.5], [1.453, -7.552, 5.5], [-0.0, -5.035, 5.5], [-1.454, -2.518, 5.5], [-0.0, -0.0, 5.5], [-5.814, -8.391, 6.859], [-7.267, -5.874, 6.859], [-8.72, -3.357, 6.859], [-2.907, -8.391, 6.859], [-4.36, -5.874, 6.859], [-5.814, -3.357, 6.859], [-4.36, -10.908, 6.859], [-0.0, -8.391, 6.859], [-1.454, -5.874, 6.859], [-2.907, -3.357, 6.859], [-1.454, -10.908, 6.859], [1.453, -5.874, 6.859], [-0.0, -3.357, 6.859], [-1.454, -0.839, 6.859], [-7.267, -10.908, 6.859], [-5.813, -10.069, 8.296], [-7.267, -7.552, 8.296], [-8.72, -5.034, 8.296], [-2.907, -10.069, 8.296], [-4.36, -7.552, 8.296], [-5.813, -5.034, 8.296], [-7.267, -2.517, 8.296], [0.0, -10.069, 8.296], [-1.453, -7.552, 8.296], [-2.907, -5.034, 8.296], [-4.36, -2.517, 8.296], [1.453, -7.552, 8.296], [0.0, -5.034, 8.296], [-1.453, -2.517, 8.296], [0.0, 0.0, 8.296], [-5.813, -8.39, 9.695], [-7.27, -5.878, 9.694], [-8.718, -3.355, 9.691], [-2.904, -8.386, 9.701], [-4.362, -5.88, 9.683], [-5.814, -3.353, 9.679], [-4.361, -10.906, 9.685], [-0.003, -8.39, 9.696], [-1.448, -5.876, 9.69], [-2.9, -3.352, 9.676], [-1.452, -10.903, 9.686], [1.452, -5.874, 9.695], [0.001, -3.362, 9.696], [-1.453, -0.831, 9.694], [-7.266, -10.911, 9.697], [-5.812, -10.06, 11.141], [-7.268, -7.568, 11.166], [-8.698, -5.052, 11.204], [-2.913, -10.064, 11.143], [-4.356, -7.565, 11.16], [-5.812, -5.037, 11.224], [-7.271, -2.507, 11.142], [0.002, -10.058, 11.164], [-1.452, -7.547, 11.259], [-2.908, -5.039, 11.133], [-4.366, -2.51, 11.224], [1.454, -7.546, 11.153], [-0.006, -5.031, 11.158], [-1.466, -2.521, 11.198], [0.009, 0.026, 11.212], [-5.807, -8.387, 12.545], [-7.26, -5.88, 12.432], [-8.664, -3.332, 12.481], [-2.923, -8.416, 12.47], [-4.338, -5.872, 12.466], [-5.813, -3.345, 12.406], [-4.356, -10.908, 12.472], [0.015, -8.4, 12.479], [-1.492, -5.833, 12.457], [-2.902, -3.357, 12.391], [-1.462, -10.894, 12.475], [1.44, -5.877, 12.526], [-0.003, -3.388, 12.49], [-1.48, -0.81, 12.475], [-7.27, -10.882, 12.447], [-17.322, -5.339, 13.774], [-10.316, -7.495, 13.79], [-5.848, -10.134, 13.755], [-14.427, -9.948, 13.778], [-10.15, -12.74, 13.82], [-10.148, -4.182, 13.569], [-13.195, -7.312, 13.766], [-8.784, -10.12, 13.809], [-17.417, -9.817, 13.796], [-12.978, -12.553, 13.787], [-13.98, -6.508, 15.989], [-7.904, -8.45, 15.877], [-4.328, -11.032, 15.792], [-11.13, -11.069, 15.716], [-10.42, -3.639, 15.91], [-6.301, -3.612, 16.042], [-10.469, -8.57, 16.045], [-7.165, -11.196, 15.78], [-13.685, -10.948, 15.882], [-12.917, -4.16, 16.026], [-7.456, -4.334, 18.195], [-10.944, -7.355, 18.195], [-7.746, -10.879, 18.195], [-14.432, -10.376, 18.195], [-14.141, -3.831, 18.195], [-16.94, -4.178, 18.195], [-10.255, -4.682, 18.195], [-7.057, -8.206, 18.195], [-13.743, -7.703, 18.195], [-10.545, -11.227, 18.195], [-5.857, -6.096, 19.62], [-9.345, -9.117, 19.62], [-9.054, -2.572, 19.62], [-12.833, -12.138, 19.62], [-12.542, -5.593, 19.62], [-15.342, -5.941, 19.62], [-8.656, -6.444, 19.62], [-5.459, -9.968, 19.62], [-12.144, -9.465, 19.62], [-11.854, -2.92, 19.62], [-15.885, -5.341, 21.977], [-9.2, -5.845, 21.977], [-6.002, -9.369, 21.977], [-12.688, -8.866, 21.977], [-9.49, -12.39, 21.977], [-8.511, -3.172, 21.977], [-11.999, -6.192, 21.977], [-8.801, -9.716, 21.977], [-15.487, -9.213, 21.977], [-12.289, -12.737, 21.977], [-14.286, -7.103, 23.402], [-7.601, -7.607, 23.402], [-4.404, -11.131, 23.402], [-11.089, -10.628, 23.402], [-10.798, -4.083, 23.402], [-6.912, -4.934, 23.402], [-10.4, -7.954, 23.402], [-7.203, -11.478, 23.402], [-13.888, -10.975, 23.402], [-13.597, -4.43, 23.402]]}, "structure_relaxed_by_DFT": {"cell_angstrom": [[-10.173, -2.517, 0.0], [2.907, -10.069, 0.0], [0.0, 0.0, 28.902]], "elements": ["W", "W", "W", "W", "W", "W", "W", "W", "W", "W", "W", "W", "W", "W", "W", "C", "C", "C", "C", "C", "C", "C", "C", "C", "C", "C", "C", "C", "C", "C", "W", "W", "W", "W", "W", "W", "W", "W", "W", "W", "W", "W", "W", "W", "W", "C", "C", "C", "C", "C", "C", "C", "C", "C", "C", "C", "C", "C", "C", "C", "W", "W", "W", "W", "W", "W", "W", "W", "W", "W", "W", "W", "W", "W", "W", "C", "C", "C", "C", "C", "C", "C", "C", "C", "C", "C", "C", "C", "C", "C", "Ga", "Ga", "Ga", "Ga", "Ga", "Ga", "Ga", "Ga", "Ga", "Ga", "Ga", "Ga", "Ga", "Ga", "Ga", "Ga", "Ga", "Ga", "Ga", "Ga", "Ga", "Ga", "Ga", "Ga", "Ga", "Ga", "Ga", "Ga", "Ga", "Ga", "Ga", "Ga", "Ga", "Ga", "Ga", "Ga", "Ga", "Ga", "Ga", "Ga", "Ga", "Ga", "Ga", "Ga", "Ga", "Ga", "Ga", "Ga", "Ga", "Ga", "Ga", "Ga", "Ga", "Ga", "Ga", "Ga", "Ga", "Ga", "Ga", "Ga"], "positions_angstrom": [[-5.814, -10.07, 5.5], [-7.267, -7.552, 5.5], [-8.72, -5.035, 5.5], [-2.907, -10.07, 5.5], [-4.36, -7.552, 5.5], [-5.814, -5.035, 5.5], [-7.267, -2.518, 5.5], [-0.0, -10.07, 5.5], [-1.454, -7.552, 5.5], [-2.907, -5.035, 5.5], [-4.36, -2.518, 5.5], [1.453, -7.552, 5.5], [-0.0, -5.035, 5.5], [-1.454, -2.518, 5.5], [-0.0, -0.0, 5.5], [-5.814, -8.391, 6.859], [-7.267, -5.874, 6.859], [-8.72, -3.357, 6.859], [-2.907, -8.391, 6.859], [-4.36, -5.874, 6.859], [-5.814, -3.357, 6.859], [-4.36, -10.908, 6.859], [-0.0, -8.391, 6.859], [-1.454, -5.874, 6.859], [-2.907, -3.357, 6.859], [-1.454, -10.908, 6.859], [1.453, -5.874, 6.859], [-0.0, -3.357, 6.859], [-1.454, -0.839, 6.859], [-7.267, -10.908, 6.859], [-5.813, -10.069, 8.296], [-7.267, -7.552, 8.296], [-8.72, -5.034, 8.296], [-2.907, -10.069, 8.296], [-4.36, -7.552, 8.296], [-5.813, -5.034, 8.296], [-7.267, -2.517, 8.296], [0.0, -10.069, 8.296], [-1.453, -7.552, 8.296], [-2.907, -5.034, 8.296], [-4.36, -2.517, 8.296], [1.453, -7.552, 8.296], [0.0, -5.034, 8.296], [-1.453, -2.517, 8.296], [0.0, 0.0, 8.296], [-5.816, -8.391, 9.674], [-7.268, -5.881, 9.678], [-8.721, -3.358, 9.668], [-2.905, -8.388, 9.678], [-4.359, -5.88, 9.659], [-5.814, -3.356, 9.666], [-4.364, -10.908, 9.667], [-0.001, -8.389, 9.677], [-1.449, -5.88, 9.67], [-2.909, -3.353, 9.663], [-1.454, -10.903, 9.666], [1.451, -5.878, 9.672], [0.001, -3.36, 9.672], [-1.455, -0.837, 9.668], [-7.267, -10.909, 9.682], [-5.82, -10.062, 11.121], [-7.27, -7.567, 11.139], [-8.706, -5.053, 11.165], [-2.911, -10.064, 11.124], [-4.358, -7.566, 11.137], [-5.811, -5.04, 11.19], [-7.276, -2.512, 11.125], [0.002, -10.068, 11.134], [-1.454, -7.55, 11.202], [-2.908, -5.048, 11.113], [-4.365, -2.521, 11.186], [1.453, -7.547, 11.135], [-0.004, -5.035, 11.135], [-1.471, -2.522, 11.165], [0.004, 0.014, 11.174], [-5.821, -8.379, 12.51], [-7.264, -5.85, 12.396], [-8.688, -3.351, 12.436], [-2.909, -8.398, 12.428], [-4.351, -5.869, 12.415], [-5.797, -3.366, 12.369], [-4.351, -10.924, 12.441], [-0.017, -8.416, 12.439], [-1.489, -5.855, 12.427], [-2.894, -3.35, 12.349], [-1.458, -10.915, 12.427], [1.447, -5.866, 12.483], [0.001, -3.38, 12.452], [-1.461, -0.83, 12.437], [-7.284, -10.918, 12.417], [-17.363, -5.37, 13.712], [-10.293, -7.478, 13.729], [-5.857, -10.149, 13.682], [-14.468, -9.953, 13.732], [-10.153, -12.722, 13.743], [-10.142, -4.213, 13.548], [-13.175, -7.392, 13.698], [-8.81, -10.146, 13.748], [-17.414, -9.793, 13.746], [-12.97, -12.578, 13.72], [-13.909, -6.453, 15.867], [-7.911, -8.428, 15.8], [-4.389, -11.028, 15.683], [-11.153, -11.062, 15.647], [-10.421, -3.554, 15.886], [-6.253, -3.576, 15.956], [-10.548, -8.575, 15.939], [-7.201, -11.112, 15.648], [-13.704, -11.034, 15.783], [-12.917, -4.09, 15.898], [-7.419, -4.305, 18.109], [-10.907, -7.326, 18.109], [-7.71, -10.85, 18.109], [-14.395, -10.346, 18.109], [-14.104, -3.801, 18.109], [-16.904, -4.149, 18.109], [-10.218, -4.652, 18.109], [-7.021, -8.177, 18.109], [-13.706, -7.673, 18.109], [-10.509, -11.197, 18.109], [-5.82, -6.067, 19.534], [-9.308, -9.088, 19.534], [-9.018, -2.543, 19.534], [-12.796, -12.108, 19.534], [-12.506, -5.563, 19.534], [-15.305, -5.911, 19.534], [-8.619, -6.414, 19.534], [-5.422, -9.939, 19.534], [-12.107, -9.435, 19.534], [-11.817, -2.89, 19.534], [-15.848, -5.312, 21.891], [-9.163, -5.815, 21.891], [-5.966, -9.339, 21.891], [-12.651, -8.836, 21.891], [-9.454, -12.36, 21.891], [-8.474, -3.142, 21.891], [-11.962, -6.163, 21.891], [-8.765, -9.687, 21.891], [-15.45, -9.183, 21.891], [-12.253, -12.708, 21.891], [-14.25, -7.074, 23.316], [-7.564, -7.577, 23.316], [-4.367, -11.102, 23.316], [-11.052, -10.598, 23.316], [-10.762, -4.053, 23.316], [-6.875, -4.904, 23.316], [-10.363, -7.925, 23.316], [-7.166, -11.449, 23.316], [-13.851, -10.946, 23.316], [-13.561, -4.401, 23.316]]}, "work_of_adhesion_is_capped": "The calculated work to part is larger than the metal's own work of cohesion, so the work of adhesion is the latter. The work to part is the interface's, and a margin of under about 0.1 J/m² doesn't settle which would break first.", "notes_on_the_results": {"warnings": ["The first layer's atoms have moved sideways against one another by 0.9 Å in rms, so that layer has turned or rearranged under the rest of the film, and the results are for that structure. In PET-MAD this placing takes 4.01 J/m² to part, against a median of 3.78 for all 16.", "The ceramic's top, from which the height is taken, is at its highest C, and 0.24 Å above the bare face's. Of the atoms in its outer 1 Å, 13 of 15 C have risen by 0.12 to 0.24 Å. The rest have kept their heights within 0.1 Å.", "Relaxed from where they part, the two sides would give 3.72 J/m². The work to part is less, since a side lies lower when it's relaxed as it was first made.", "Ga(010) is a costly face of α-Ga (1.32 J/m², against 0.75 for (100) by the same method), so it overstates how strongly gallium can hold."]}, "run_times": ["search of a film's placings with PET-MAD (150 atoms): 275 s on 16 vCPUs (AMD EPYC).", "r²SCAN+rVV10 relaxation of a slab, 6 runs (60 to 150 atoms): 225 to 2,122 s each on 16 vCPUs (AMD EPYC, Intel Xeon)."]}